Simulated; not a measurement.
{"formula": "Ce3In", "space_group": "Pm-3m", "property": "orbital make-up of the electronic states", "method": {"name": "r²SCAN, with Löwdin's projections of the states", "program": "our DFT code", "known_error": "In our tests on 61 crystals, our DFT code and VASP agreed within 0.05 eV on a centre and 1 point on a share nine times in ten, but another choice of orbitals often changes a share by 10 to 60% of itself, and typically moves a centre by 0.1 eV, or by 0.3 for an early metal's d and 0.7 for a metal's p."}, "notes": ["Our DFT code projects the states on free atoms' orbitals, made orthogonal by Löwdin's method, and our own script averages over energy, so counts and shares are approximate.", "A shell's centre is the mean energy of the middle 80% of its filled states, over all its element's atoms, and its marks are the means around their 10% and 90% points. Its count includes its share of the bonds, so a formally empty shell has one too.", "Energies are from the Fermi level, and states are counted down to −12 eV, or −17 for Ce 5d, In 5s and In 5p. A shell may have gaps between its marks, so its centre is a mean and needn't be a level. Weight in a distant band can pull a mark far out, and the centre too.", "Densities of states are of both spins, and are converged to about 5%, except beside narrow peaks and in dips. Those at the Fermi level are averaged over about 0.1 eV, so beside a steep edge they take in its tail.", "The rest of the states lies in shells that aren't named, such as most elements' outer s, or in no orbital, as between the atoms. Most metals' empty p shells aren't projected on, so their neighbours' counts and shares take in part of that weight.", "The d shell of Ce is wide enough to take in part of the neighbours' states, so its weight in the filled states and at the Fermi level can be too high.", "These states are calculated without spin–orbit coupling, which would split Ce 4f and In 5p.", "The remaining notes are on the crystal's structure and ground state.", "r²SCAN leaves the 4f electron of trivalent Ce at the Fermi level, which can make an insulator a metal. A partly filled 4f shell has several states in r²SCAN, and a calculation can end in one that is up to 0.1 eV per atom above the lowest.", "r²SCAN can give a metal moments that are too large, or that the real one lacks, and can choose the wrong order."], "values": {"filled_shells": {"Ce 5d": {"electrons_per_atom": 2.2, "centre_eV": -1.23, "lower_mark_eV": -3.4, "upper_mark_eV": -0.4}, "Ce 4f": {"electrons_per_atom": 1.1, "centre_eV": -0.37, "lower_mark_eV": -1.1, "upper_mark_eV": -0.1}, "In 5s": {"electrons_per_atom": 1.1, "centre_eV": -5.29, "lower_mark_eV": -5.7, "upper_mark_eV": -4.4}, "In 5p": {"electrons_per_atom": 2.1, "centre_eV": -1.25, "lower_mark_eV": -2.2, "upper_mark_eV": -0.5}}, "states_at_the_fermi_level_per_eV_per_atom": 1.91, "mean_states_per_eV_per_atom_in_ranges_from_the_fermi_level": {"−1.5 to 0 eV": 1.63, "−0.3 to 0 eV": 1.91, "0 to 0.3 eV": 1.28, "0 to 1.5 eV": 5.03}, "shares_at_the_fermi_level_percent": {"Ce 4f": 71, "Ce 5d": 24, "In 5p": 3, "the rest": 3}, "states_at_the_fermi_level_per_eV_per_atom_of_its_element": {"Ce 5d": 0.6, "Ce 4f": 1.81, "In 5s": 0.007, "In 5p": 0.2}}, "structure": {"cell": {"a": 4.897}, "sites": [["Ce", "3c", 0, 0.5, 0.5], ["In", "1a", 0, 0, 0]], "relaxed_in": "r²SCAN", "starting_structure": "a calculated one from the Materials Project"}, "ground_state": {"method": "r²SCAN", "program": "our DFT code", "energy_above_hull_meV_per_atom": 0, "magnetic_order": "ferromagnetic"}, "notes_on_the_results": {"notes": ["Within 1.5 eV of the Fermi level the density of states, per eV and atom and averaged over about 0.1 eV, is highest (9.13) at +1.40 eV. Within 1.5 eV of the Fermi level it is lowest (1.07) at +0.20 eV."]}, "run_times": {"this_property": ["Our DFT code, r²SCAN single point with density of states (4 atoms, 7×7×7 k-mesh, 14×14×14 k-mesh for the density of states, spin-polarised): 30 s on 4 vCPUs (AMD EPYC)."]}}